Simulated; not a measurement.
{"formula": "BaSb2Se4", "space_group": "P2_1/c", "property": "point defect", "of": {"defect": "K on Ba's site", "site": ["Ba", "4e", 0.1572, 0.1913, 0.1053]}, "method": {"name": "r²SCAN+rVV10 supercell at one k-point, searched from several starting structures in PBEsol, corrected for its size, and set against HSE06's band edges", "program": "VASP 6.6.1, with our DFT code for the band edges and the permittivity, and pydefect 0.10.1 for the correction", "known_error": "Twenty-four acceptors' levels were 0.26 eV from measured ones on average, and mostly too deep; formation energies were 0.5 eV off for Schottky and Frenkel pairs, nearly all in halides, and a like calculation of neutral oxygen vacancies was 0.8 eV off."}, "notes": ["This K has no valence electron left to give once the defect's charge is −1, so at +1 the further holes are on the host's atoms. Only the nearest neighbours are listed, so longer bonds may be left out.", "The remaining notes are on the crystal's structure and ground state.", "The gap in r²SCAN+rVV10 is typically 20 to 30% too narrow, by our tests."], "caution": "Some of these results are doubtful; see the notes after them.", "values": {"host_band_gap_eV": 1.64, "stable_charges": [-1], "further_charges_may_be_stable": true, "transition_levels": [], "formation_energy_with_fermi_level_at_valence_band_top_eV": {"-1": 0.42}, "formation_energy_with_fermi_level_in_mid_gap_eV": -0.4, "growth_for_these_energies": {"favours_the_defect": "most", "chemical_potentials_from_elements_at_0_K_eV": {"K": -2.49, "Ba": -5.08}, "in_equilibrium_with": ["solid KSb₂Se₄ from the Materials Project"]}}, "structure": {"cell": {"a": 8.572, "b": 20.863, "c": 12.495, "beta": 132.21}, "sites": [["Ba", "4e", 0.1572, 0.1913, 0.1053], ["Ba", "4e", 0.3378, 0.7039, 0.8951], ["Sb", "4e", 0.0106, 0.5058, 0.3551], ["Sb", "4e", 0.1611, 0.6224, 0.1422], ["Sb", "4e", 0.3773, 0.1108, 0.882], ["Sb", "4e", 0.3956, 0.0347, 0.5936], ["Se", "4e", 0.0168, 0.0362, 0.6654], ["Se", "4e", 0.1906, 0.6454, 0.3595], ["Se", "4e", 0.2017, 0.2172, 0.8564], ["Se", "4e", 0.2321, 0.1553, 0.5717], ["Se", "4e", 0.2343, 0.5879, 0.6787], ["Se", "4e", 0.3174, 0.7301, 0.1461], ["Se", "4e", 0.3643, 0.0584, 0.0695], ["Se", "4e", 0.3978, 0.0758, 0.3967]], "relaxed_in": "r²SCAN+rVV10", "starting_structure": "a measured one from the Crystallography Open Database"}, "ground_state": {"method": "r²SCAN+rVV10", "program": "our DFT code", "energy_above_hull_meV_per_atom": 0, "magnetic_order": "none"}, "notes_on_the_results": {"notes": ["Charges from +1 to −1 were calculated, in a supercell of 112 atoms whose images lie 12.5 Å apart. There, at one mean-value k-point, away from Γ, VASP relaxed ten defect structures with PBEsol, and then, with r²SCAN+rVV10, the best at each charge that the defect held. A relaxation stops, often at its first step in the second functional, once it is predicted to gain under 4 meV more in the first or 8 meV in the second, and that gain is counted. One that runs out of steps may have up to 50 meV left. The size correction (after Kumagai and Oba) uses a static permittivity of 17 to 50 by axis. Of two sites it is on the one that is lowest at a charge of −1, by 0.12 eV in PBEsol. Its other charges were started only there, and on another site its levels may differ.", "Aligned by the mean electrostatic potential, HSE06's valence-band top lies 0.21 eV below r²SCAN+rVV10's, and its conduction-band bottom 0.16 eV above r²SCAN+rVV10's, whose gap is 1.27 eV with the supercell's settings. These values leave out spin–orbit coupling, which narrows the ground state's gap by 0.07 eV. Unless it is said below, a deep level stays put while those edges move, so its depth changes by that edge's shift.", "At a charge of −1, it has 9 Se at 3.38 to 3.61 Å, where Ba had 9 Se at 3.34 to 3.64 Å. At a charge of +1, it has 9 Se at 3.27 to 3.65 Å, where Ba had 9 Se at 3.34 to 3.64 Å, and two Se have formed a bond of 2.49 Å.", "At a charge of +1, but for the move of the valence-band top to HSE06's, holes are bound hardly more deeply than in the perfect crystal, if at all, and may lie on the host. So that charge isn't counted. Whether a charge more positive than −1 is stable isn't known, since that turns on an energy that this method can't give.", "These numbers aren't settled, and are only for information. With the Fermi level at the valence-band top, the formation energy came out at 0.28 eV at a charge of +1. Counted from the valence-band top, the runs put the level (+1/−1) at 0.07 eV.", "With the Fermi level less than 1.22 eV below the conduction-band bottom its energy is below zero, so it would form until it had pushed the Fermi level back."]}, "run_times": {"this_property": ["Our DFT code, r²SCAN single point, 2 runs (56 atoms): 21 s (8 k-points) and 43 s (24 k-points) on 16 vCPUs (AMD EPYC).", "Our DFT code, r²SCAN single point with band energies, 6 runs (56 atoms, 8 k-points): from 32 s (bands at 11 k-points) to 1.9 min (bands at 53 k-points) on 16 vCPUs (AMD EPYC), summing to 7.0 min.", "Our DFT code, r²SCAN single point with band energies (56 atoms, 16 k-points, bands at 4 k-points): 3.2 min on 4 vCPUs (Intel Xeon).", "Our DFT code, HSE06 single point with band energies (56 atoms, 4 k-points, bands at 3 k-points): 95 min on 32 vCPUs (Intel Xeon).", "Our DFT code, r²SCAN DFPT Γ-point phonons, permittivity and Born charges with their ground state (56 atoms, 12 k-points, further k-points of its own for the field's response): 17 min on 16 vCPUs (AMD EPYC).", "Our DFT code, r²SCAN DFPT Γ-point phonons with their ground state (56 atoms, 36 k-points): 32 s on one H100 GPU.", "pydefect, finite-size charge corrections, 15 runs: 2 to 7 s each on 4 vCPUs (AMD EPYC), summing to 48 s.", "Its runs, timed or not, include those on the perfect crystal, and any on an element, but not those behind its hull of competing phases."]}}